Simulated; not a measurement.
{"formula": "KLi2Sb3S6", "space_group": "C2/m", "property": "band gap", "method": {"name": "HSE06, without phonons or spin–orbit coupling, but for the values that name the coupling", "program": "dft", "known_error": "In our tests on 150 semiconductors to which it gave 1 to 4 eV, HSE06 missed the measured gap by 0.3 eV on average, and was up to about 1 eV too narrow in ionic ones."}, "notes": ["HSE06's band edges were sought on its k-mesh, at points where the ground state's bands lie at or near their edges, and where its own levels pointed to a narrower gap. So a place that symmetry doesn't fix is usually taken from those bands, and is only rough.", "The change that spin–orbit coupling makes to the gap is from HSE06 made self-consistent with it.", "Coordinates of k are in the reciprocal axes of the conventional cell."], "values": {"band_gap_eV": 1.14, "gap_type": "indirect", "valence_top_at": "near k = (0.02, 0.22, −0.03)", "conduction_bottom_at": "zone-boundary point k = (1, 0, −0.5)", "least_direct_gap_eV": 1.57, "least_direct_gap_at": "zone-boundary point k = (1, 0, −0.5)", "band_gap_with_spin_orbit_eV": 1.09, "least_direct_gap_with_spin_orbit_eV": 1.52}, "structure": {"cell": {"a": 17.153, "b": 3.937, "c": 8.444, "beta": 100.51}, "sites": [["K", "2a", 0, 0, 0], ["Li", "4i", 0.3331, 0, 0.7078], ["Sb", "2c", 0, 0, 0.5], ["Sb", "4i", 0.3309, 0, 0.1697], ["S", "4i", 0.1675, 0, 0.6236], ["S", "4i", 0.186, 0, 0.1159], ["S", "4i", 0.4752, 0, 0.7081]], "relaxed_in": "r²SCAN", "starting_structure": "a calculated one from the Alexandria database"}, "ground_state": {"method": "r²SCAN", "program": "dft", "energy_above_hull_meV_per_atom": 70, "band_gap_eV": 0.77, "band_gap_with_spin_orbit_eV": 0.73, "magnetic_order": "none"}, "run_times": {"this_property": ["HSE06 single point with band energies, 2 runs (12 atoms): 12 s (15 k-points, bands at 2 k-points) and 34 s (80 k-points, bands at 5 k-points) on 16 vCPUs (Intel Xeon).", "HSE06+SOC single point with band energies (12 atoms, 15 k-points, bands at 2 k-points): 70 s on 16 vCPUs (Intel Xeon).", "Together these used 31 vCPU-minutes."]}}